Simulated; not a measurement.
{"material": "amorphous Nb₀.₈Si₀.₂O₂.₀₆N₀.₂₃ on GaN", "family": "amorphous insulators on GaN and silicon carbide", "design": {"channel": "GaN", "host": "Nb", "guest": "Si", "share": 0.2, "nitrogen": 0.1}, "what": "one periodic stack of amorphous Nb₀.₈Si₀.₂O₂.₀₆N₀.₂₃ and GaN(0001), with two interfaces", "formula": "Ga120Nb27H18N129O77Si7", "method": "Quenched from the melt with the learned potential PET-MAD, and partly relaxed in r²SCAN with the channel's inner planes held. The barriers use this stack's line-up, HSE06 edges for the channel, and dielectric-dependent PBE0 edges for the vibrating glass. The channel is two mirrored halves, whose backs are capped with hydrogen and face each other across a gap.", "check_against_measurements": {"summary": "Barriers for holes were compared with 18 photoemission values from three groups, mostly of simple oxides on GaN. A change of insulator within one group's values was 0.63 eV off, against 1.03 eV for predicting no change, but among the metal oxides alone it was hardly better than predicting no change. Barriers for electrons failed the same check (1.6 eV off, no better than no change), and oxynitrides, the interface's own dipole and the other properties are unchecked.", "properties": {"barrier for holes": {"bar": "missed, with an error in a change of 0.63 eV, where 0.5 was allowed and predicting no change gives 1.03", "least_change_taken_as_resolved": "0.65 eV"}}, "failed": {"barrier for electrons": "an error in a change of 1.63 eV, against a bar of 0.50 and 1.60 for predicting no change"}}, "known_limit": "Against 12 measured cases on GaN and SiC, ten of this method's conduction edges were within about 0.8 eV, as often high as low. MgO's was about 3 eV too low, and that of an oxide of Al and Ti 1.5 eV too high. So a change in the barrier for electrons between insulators was no better than predicting none.", "caveats": ["By our own rule, a cell is partly crystallised if its cations' strongest Bragg peak is over half a perfect crystal's. Glassy ones have 0.15 to 0.4 of it, and some lie between.", "The hybrid's gaps of these glasses can miss those of real films by about 2 eV either way. Silica's is 9.9 eV against a measured 8.9 (Afanas'ev and Stesmans, 2000), and MgO's barriers on GaN are 2.3 eV for holes and 0.1 for electrons, against a measured 1.2 and 2.8 (Supardan and colleagues, 2019)."], "quench_ps": 13.8, "partly_crystallised": false, "strongest_bragg_peak_of_the_cations": 0.297, "barriers_ev": {"electrons": 0.698, "holes": 0.991}, "r2scan_gap_at_one_k_point_ev": 2.41, "largest_force_left_ev_angstrom": 0.096, "structure_from_learned_potential": {"lattice_angstrom": [[9.567, 5.524, 0.0], [-9.567, 5.524, 0.0], [0.0, 0.0, 49.051]], "sites_fractional": [["Ga", 0.0006, 0.5051, 0.569], ["Ga", 0.1652, 0.8351, 0.5717], ["Ga", 0.0002, 0.9977, 0.5735], ["Ga", 0.1713, 0.3369, 0.5708], ["Ga", 0.3326, 0.6674, 0.5704], ["Ga", 0.3354, 0.1703, 0.5726], ["Ga", 0.5026, 0.5037, 0.5715], ["Ga", 0.668, 0.8479, 0.5749], ["Ga", 0.4944, 0.0002, 0.5714], ["Ga", 0.6635, 0.3316, 0.5728], ["Ga", 0.8328, 0.6678, 0.5717], ["Ga", 0.836, 0.1707, 0.5689], ["N", 0.1673, 0.6709, 0.5576], ["N", 0.3286, 0.0024, 0.5584], ["N", 0.1655, 0.1656, 0.5598], ["N", 0.3358, 0.5029, 0.558], ["N", 0.4999, 0.8363, 0.5592], ["N", 0.5009, 0.3356, 0.5585], ["N", 0.6681, 0.677, 0.561], ["N", 0.8377, 0.003, 0.5592], ["N", 0.6652, 0.1658, 0.5588], ["N", 0.8288, 0.4986, 0.5591], ["N", 0.9988, 0.8335, 0.5586], ["N", 0.0045, 0.3382, 0.5577], ["Ga", 0.1672, 0.6679, 0.5184], ["Ga", 0.3323, 0.0003, 0.519], ["Ga", 0.1663, 0.1656, 0.5195], ["Ga", 0.3338, 0.5004, 0.5186], ["Ga", 0.5008, 0.8341, 0.5193], ["Ga", 0.5, 0.3332, 0.5191], ["Ga", 0.6669, 0.6688, 0.52], ["Ga", 0.834, 0.9992, 0.5193], ["Ga", 0.6659, 0.1667, 0.519], ["Ga", 0.8319, 0.4994, 0.519], ["Ga", 0.0003, 0.8337, 0.5191], ["Ga", 0.0012, 0.3341, 0.5183], ["N", 0.0, 0.5, 0.506], ["N", 0.1667, 0.8333, 0.506], ["N", 0.0, 0.0, 0.506], ["N", 0.1667, 0.3333, 0.506], ["N", 0.3333, 0.6667, 0.506], ["N", 0.3333, 0.1667, 0.506], ["N", 0.5, 0.5, 0.506], ["N", 0.6667, 0.8333, 0.506], ["N", 0.5, 0.0, 0.506], ["N", 0.6667, 0.3333, 0.506], ["N", 0.8333, 0.6667, 0.506], ["N", 0.8333, 0.1667, 0.506], ["Ga", 0.0, 0.5, 0.4661], ["Ga", 0.1667, 0.8333, 0.4661], ["Ga", 0.0, 0.0, 0.4661], ["Ga", 0.1667, 0.3333, 0.4661], ["Ga", 0.3333, 0.6667, 0.4661], ["Ga", 0.3333, 0.1667, 0.4661], ["Ga", 0.5, 0.5, 0.4661], ["Ga", 0.6667, 0.8333, 0.4661], ["Ga", 0.5, 0.0, 0.4661], ["Ga", 0.6667, 0.3333, 0.4661], ["Ga", 0.8333, 0.6667, 0.4661], ["Ga", 0.8333, 0.1667, 0.4661], ["N", 0.1667, 0.6667, 0.4531], ["N", 0.3333, 1.0, 0.4531], ["N", 0.1667, 0.1667, 0.4531], ["N", 0.3333, 0.5, 0.4531], ["N", 0.5, 0.8333, 0.4531], ["N", 0.5, 0.3333, 0.4531], ["N", 0.6667, 0.6667, 0.4531], ["N", 0.8333, 1.0, 0.4531], ["N", 0.6667, 0.1667, 0.4531], ["N", 0.8333, 0.5, 0.4531], ["N", 0.0, 0.8333, 0.4531], ["N", 1.0, 0.3333, 0.4531], ["Ga", 0.1667, 0.6667, 0.4132], ["Ga", 0.3333, 1.0, 0.4132], ["Ga", 0.1667, 0.1667, 0.4132], ["Ga", 0.3333, 0.5, 0.4132], ["Ga", 0.5, 0.8333, 0.4132], ["Ga", 0.5, 0.3333, 0.4132], ["Ga", 0.6667, 0.6667, 0.4132], ["Ga", 0.8333, 1.0, 0.4132], ["Ga", 0.6667, 0.1667, 0.4132], ["Ga", 0.8333, 0.5, 0.4132], ["Ga", 0.0, 0.8333, 0.4132], ["Ga", 1.0, 0.3333, 0.4132], ["N", 0.0, 0.5, 0.4001], ["N", 0.1667, 0.8333, 0.4001], ["N", 0.0, 0.0, 0.4001], ["N", 0.1667, 0.3333, 0.4001], ["N", 0.3333, 0.6667, 0.4001], ["N", 0.3333, 0.1667, 0.4001], ["N", 0.5, 0.5, 0.4001], ["N", 0.6667, 0.8333, 0.4001], ["N", 0.5, 0.0, 0.4001], ["N", 0.6667, 0.3333, 0.4001], ["N", 0.8333, 0.6667, 0.4001], ["N", 0.8333, 0.1667, 0.4001], ["Ga", 0.0, 0.5, 0.3602], ["Ga", 0.1667, 0.8333, 0.3602], ["Ga", 0.0, 0.0, 0.3602], ["Ga", 0.1667, 0.3333, 0.3602], ["Ga", 0.3333, 0.6667, 0.3602], ["Ga", 0.3333, 0.1667, 0.3602], ["Ga", 0.5, 0.5, 0.3602], ["Ga", 0.6667, 0.8333, 0.3602], ["Ga", 0.5, 0.0, 0.3602], ["Ga", 0.6667, 0.3333, 0.3602], ["Ga", 0.8333, 0.6667, 0.3602], ["Ga", 0.8333, 0.1667, 0.3602], ["N", 0.1667, 0.6667, 0.3472], ["N", 0.3333, 1.0, 0.3472], ["N", 0.1667, 0.1667, 0.3472], ["N", 0.3333, 0.5, 0.3472], ["N", 0.5, 0.8333, 0.3472], ["N", 0.5, 0.3333, 0.3472], ["N", 0.6667, 0.6667, 0.3472], ["N", 0.8333, 1.0, 0.3472], ["N", 0.6667, 0.1667, 0.3472], ["N", 0.8333, 0.5, 0.3472], ["N", 0.0, 0.8333, 0.3472], ["N", 1.0, 0.3333, 0.3472], ["H", 0.3333, 1.0, 0.3264], ["H", 0.1667, 0.1667, 0.3264], ["H", 0.3333, 0.5, 0.3264], ["H", 0.5, 0.8333, 0.3264], ["H", 0.6667, 0.6667, 0.3264], ["H", 0.6667, 0.1667, 0.3264], ["H", 0.8333, 0.5, 0.3264], ["H", 0.0, 0.8333, 0.3264], ["H", 1.0, 0.3333, 0.3264], ["Ga", 0.0022, 0.5027, 0.0034], ["Ga", 0.1756, 0.8383, 0.0004], ["Ga", 0.9993, 0.9996, 0.9962], ["Ga", 0.1664, 0.3315, 0.0023], ["Ga", 0.3341, 0.6677, 0.9986], ["Ga", 0.3356, 0.1691, 0.9999], ["Ga", 0.5006, 0.5024, 0.0012], ["Ga", 0.6696, 0.8367, 0.9997], ["Ga", 0.5051, 0.0028, 0.9986], ["Ga", 0.6704, 0.3396, 0.9998], ["Ga", 0.8361, 0.6694, 0.0], ["Ga", 0.836, 0.1685, 0.0027], ["N", 0.1719, 0.6713, 0.0137], ["N", 0.3411, 0.0054, 0.013], ["N", 0.1656, 0.1623, 0.0128], ["N", 0.3333, 0.5022, 0.0128], ["N", 0.5003, 0.8335, 0.0121], ["N", 0.5014, 0.3357, 0.0132], ["N", 0.6687, 0.6701, 0.013], ["N", 0.8372, 0.0003, 0.0134], ["N", 0.6673, 0.1708, 0.0127], ["N", 0.8354, 0.5043, 0.0138], ["N", 0.0059, 0.8372, 0.0114], ["N", 0.0013, 0.335, 0.0147], ["Ga", 0.1684, 0.6681, 0.0532], ["Ga", 0.335, 0.0011, 0.0527], ["Ga", 0.166, 0.1647, 0.0526], ["Ga", 0.3335, 0.5009, 0.0529], ["Ga", 0.4999, 0.8333, 0.0523], ["Ga", 0.5, 0.3332, 0.0529], ["Ga", 0.6672, 0.6675, 0.0528], ["Ga", 0.8346, 0.9994, 0.0528], ["Ga", 0.6659, 0.1671, 0.0528], ["Ga", 0.833, 0.5006, 0.0533], ["Ga", 0.0011, 0.8347, 0.052], ["Ga", 0.0001, 0.3333, 0.0539], ["N", 0.0, 0.5, 0.066], ["N", 0.1667, 0.8333, 0.066], ["N", 0.0, 0.0, 0.066], ["N", 0.1667, 0.3333, 0.066], ["N", 0.3333, 0.6667, 0.066], ["N", 0.3333, 0.1667, 0.066], ["N", 0.5, 0.5, 0.066], ["N", 0.6667, 0.8333, 0.066], ["N", 0.5, 0.0, 0.066], ["N", 0.6667, 0.3333, 0.066], ["N", 0.8333, 0.6667, 0.066], ["N", 0.8333, 0.1667, 0.066], ["Ga", 0.0, 0.5, 0.1059], ["Ga", 0.1667, 0.8333, 0.1059], ["Ga", 0.0, 0.0, 0.1059], ["Ga", 0.1667, 0.3333, 0.1059], ["Ga", 0.3333, 0.6667, 0.1059], ["Ga", 0.3333, 0.1667, 0.1059], ["Ga", 0.5, 0.5, 0.1059], ["Ga", 0.6667, 0.8333, 0.1059], ["Ga", 0.5, 0.0, 0.1059], ["Ga", 0.6667, 0.3333, 0.1059], ["Ga", 0.8333, 0.6667, 0.1059], ["Ga", 0.8333, 0.1667, 0.1059], ["N", 0.1667, 0.6667, 0.1189], ["N", 0.3333, 1.0, 0.1189], ["N", 0.1667, 0.1667, 0.1189], ["N", 0.3333, 0.5, 0.1189], ["N", 0.5, 0.8333, 0.1189], ["N", 0.5, 0.3333, 0.1189], ["N", 0.6667, 0.6667, 0.1189], ["N", 0.8333, 1.0, 0.1189], ["N", 0.6667, 0.1667, 0.1189], ["N", 0.8333, 0.5, 0.1189], ["N", 0.0, 0.8333, 0.1189], ["N", 1.0, 0.3333, 0.1189], ["Ga", 0.1667, 0.6667, 0.1588], ["Ga", 0.3333, 1.0, 0.1588], ["Ga", 0.1667, 0.1667, 0.1588], ["Ga", 0.3333, 0.5, 0.1588], ["Ga", 0.5, 0.8333, 0.1588], ["Ga", 0.5, 0.3333, 0.1588], ["Ga", 0.6667, 0.6667, 0.1588], ["Ga", 0.8333, 1.0, 0.1588], ["Ga", 0.6667, 0.1667, 0.1588], ["Ga", 0.8333, 0.5, 0.1588], ["Ga", 0.0, 0.8333, 0.1588], ["Ga", 1.0, 0.3333, 0.1588], ["N", 0.0, 0.5, 0.1719], ["N", 0.1667, 0.8333, 0.1719], ["N", 0.0, 0.0, 0.1719], ["N", 0.1667, 0.3333, 0.1719], ["N", 0.3333, 0.6667, 0.1719], ["N", 0.3333, 0.1667, 0.1719], ["N", 0.5, 0.5, 0.1719], ["N", 0.6667, 0.8333, 0.1719], ["N", 0.5, 0.0, 0.1719], ["N", 0.6667, 0.3333, 0.1719], ["N", 0.8333, 0.6667, 0.1719], ["N", 0.8333, 0.1667, 0.1719], ["Ga", 0.0, 0.5, 0.2118], ["Ga", 0.1667, 0.8333, 0.2118], ["Ga", 0.0, 0.0, 0.2118], ["Ga", 0.1667, 0.3333, 0.2118], ["Ga", 0.3333, 0.6667, 0.2118], ["Ga", 0.3333, 0.1667, 0.2118], ["Ga", 0.5, 0.5, 0.2118], ["Ga", 0.6667, 0.8333, 0.2118], ["Ga", 0.5, 0.0, 0.2118], ["Ga", 0.6667, 0.3333, 0.2118], ["Ga", 0.8333, 0.6667, 0.2118], ["Ga", 0.8333, 0.1667, 0.2118], ["N", 0.1667, 0.6667, 0.2248], ["N", 0.3333, 1.0, 0.2248], ["N", 0.1667, 0.1667, 0.2248], ["N", 0.3333, 0.5, 0.2248], ["N", 0.5, 0.8333, 0.2248], ["N", 0.5, 0.3333, 0.2248], ["N", 0.6667, 0.6667, 0.2248], ["N", 0.8333, 1.0, 0.2248], ["N", 0.6667, 0.1667, 0.2248], ["N", 0.8333, 0.5, 0.2248], ["N", 0.0, 0.8333, 0.2248], ["N", 1.0, 0.3333, 0.2248], ["H", 0.3333, 1.0, 0.2456], ["H", 0.1667, 0.1667, 0.2456], ["H", 0.3333, 0.5, 0.2456], ["H", 0.5, 0.8333, 0.2456], ["H", 0.6667, 0.6667, 0.2456], ["H", 0.6667, 0.1667, 0.2456], ["H", 0.8333, 0.5, 0.2456], ["H", 0.0, 0.8333, 0.2456], ["H", 1.0, 0.3333, 0.2456], ["O", 0.4817, 0.3156, 0.9195], ["O", 0.6992, 0.6285, 0.7661], ["O", 0.4493, 0.0106, 0.6072], ["Si", 0.7444, 0.8361, 0.6779], ["Nb", 0.6112, 0.4686, 0.9408], ["Si", 0.1325, 0.1738, 0.8192], ["O", 0.699, 0.6185, 0.9169], ["O", 0.0908, 0.3919, 0.92], ["Nb", 0.3243, 0.1847, 0.6899], ["O", 0.2317, 0.007, 0.7094], ["O", 0.1468, 0.3112, 0.9652], ["O", 0.7119, 0.1915, 0.9199], ["Nb", 0.6373, 0.3935, 0.6915], ["Nb", 0.0509, 0.8917, 0.7793], ["N", 0.9662, 0.3064, 0.8701], ["O", 0.8187, 0.8624, 0.7078], ["O", 0.6336, 0.2944, 0.6096], ["Nb", 0.7213, 0.6096, 0.8051], ["O", 0.9872, 0.9482, 0.7506], ["O", 0.7077, 0.0012, 0.8675], ["O", 0.3895, 0.5472, 0.8314], ["O", 0.902, 0.1418, 0.917], ["O", 0.6651, 0.7051, 0.8302], ["N", 0.7981, 0.4004, 0.677], ["Nb", 0.8787, 0.3221, 0.9047], ["O", 0.0288, 0.5536, 0.7139], ["O", 0.5055, 0.5101, 0.9634], ["Nb", 0.0605, 0.1738, 0.9387], ["Nb", 0.7555, 0.069, 0.637], ["Nb", 0.0858, 0.4315, 0.7861], ["O", 0.4842, 0.483, 0.6083], ["O", 0.8677, 0.206, 0.6063], ["O", 0.2525, 0.7929, 0.7124], ["O", 0.0212, 0.5159, 0.9665], ["N", 0.9837, 0.9963, 0.9559], ["O", 0.5159, 0.4775, 0.8601], ["Nb", 0.022, 0.9573, 0.7088], ["Nb", 0.2005, 0.6999, 0.6312], ["Nb", 0.0313, 0.3621, 0.625], ["N", 0.3213, 0.8124, 0.6578], ["O", 0.0502, 0.9433, 0.6714], ["O", 0.8272, 0.6826, 0.9626], ["Nb", 0.7118, 0.0229, 0.9404], ["O", 0.1844, 0.6114, 0.7649], ["Nb", 0.8581, 0.7987, 0.9316], ["O", 0.3149, 0.6724, 0.6074], ["O", 0.5011, 0.2282, 0.7082], ["O", 0.5313, 0.4423, 0.8076], ["O", 0.2393, 0.2374, 0.6615], ["O", 0.3387, 0.0546, 0.6628], ["N", 0.1793, 0.3389, 0.6105], ["O", 0.5351, 0.7316, 0.8744], ["O", 0.679, 0.9273, 0.6097], ["Si", 0.6287, 0.8778, 0.8901], ["O", 0.5042, 0.3205, 0.6597], ["O", 0.7461, 0.8839, 0.9115], ["O", 0.9271, 0.2567, 0.655], ["Nb", 0.2136, 0.8631, 0.68], ["O", 0.683, 0.8705, 0.9625], ["O", 0.2847, 0.2586, 0.8341], ["O", 0.7873, 0.3757, 0.8772], ["O", 0.143, 0.813, 0.6095], ["O", 0.8267, 0.1586, 0.9654], ["O", 0.8116, 0.252, 0.827], ["O", 0.1419, 0.1619, 0.7122], ["Nb", 0.9752, 0.4314, 0.6853], ["O", 0.3411, 0.1725, 0.9628], ["Si", 0.419, 0.4113, 0.832], ["Nb", 0.4651, 0.5754, 0.6901], ["O", 0.3493, 0.0378, 0.9188], ["O", 0.8083, 0.9906, 0.6653], ["O", 0.0538, 0.7271, 0.6568], ["O", 0.375, 0.3744, 0.7067], ["O", 0.9268, 0.3534, 0.7707], ["Si", 0.5302, 0.629, 0.8511], ["Si", 0.0391, 0.6737, 0.8998], ["O", 0.802, 0.5146, 0.8229], ["O", 0.3029, 0.5534, 0.7083], ["O", 0.1415, 0.0589, 0.8], ["O", 0.9873, 0.9571, 0.6113], ["O", 0.2077, 0.177, 0.9179], ["Nb", 0.5058, 0.1521, 0.6325], ["O", 0.2366, 0.8608, 0.9639], ["N", 0.9844, 0.7865, 0.91], ["O", 0.105, 0.2853, 0.8039], ["O", 0.9535, 0.5211, 0.9168], ["O", 0.5337, 0.9071, 0.9121], ["O", 0.851, 0.6681, 0.6093], ["O", 0.0154, 0.3106, 0.7069], ["O", 0.2008, 0.875, 0.7655], ["Nb", 0.3513, 0.8868, 0.935], ["O", 0.9545, 0.6766, 0.7599], ["O", 0.9031, 0.7811, 0.8035], ["O", 0.9907, 0.7676, 0.7139], ["O", 0.7898, 0.7557, 0.6557], ["O", 0.9953, 0.0914, 0.8385], ["Nb", 0.9054, 0.4548, 0.8453], ["O", 0.1126, 0.5139, 0.6543], ["Si", 0.3439, 0.1757, 0.9303], ["Nb", 0.9529, 0.8061, 0.6338], ["Nb", 0.8652, 0.152, 0.8489], ["O", 0.3167, 0.6592, 0.9598], ["O", 0.0158, 0.5058, 0.6069], ["Nb", 0.3401, 0.3466, 0.6298], ["O", 0.6853, 0.3854, 0.9632], ["O", 0.5248, 0.9925, 0.9599], ["O", 0.7535, 0.4585, 0.7291], ["O", 0.5786, 0.7703, 0.6828], ["O", 0.1963, 0.3807, 0.7563], ["O", 0.0161, 0.6249, 0.8677], ["O", 0.344, 0.1942, 0.6109], ["Nb", 0.1267, 0.7055, 0.7424], ["Nb", 0.1469, 0.5559, 0.9393], ["N", 0.2037, 0.7216, 0.9141], ["Nb", 0.1938, 0.3591, 0.7206], ["Nb", 0.7914, 0.6335, 0.7324], ["O", 0.4063, 0.513, 0.6564], ["N", 0.6247, 0.1038, 0.6514], ["O", 0.056, 0.5022, 0.8203], ["N", 0.6457, 0.5749, 0.7014]]}, "structure_after_r2scan": {"lattice_angstrom": [[9.567, 5.524, 0.0], [-9.567, 5.524, 0.0], [0.0, 0.0, 49.051]], "sites_fractional": [["Ga", 0.0014, 0.5036, 0.5697], ["Ga", 0.1663, 0.8336, 0.5723], ["Ga", 0.0011, 0.9963, 0.5737], ["Ga", 0.1719, 0.3356, 0.5709], ["Ga", 0.3329, 0.6662, 0.5707], ["Ga", 0.3356, 0.1687, 0.5723], ["Ga", 0.5024, 0.5018, 0.5718], ["Ga", 0.6682, 0.8448, 0.5749], ["Ga", 0.4948, 0.9979, 0.5712], ["Ga", 0.6634, 0.3293, 0.5728], ["Ga", 0.834, 0.6665, 0.5723], ["Ga", 0.8356, 0.1686, 0.569], ["N", 0.1674, 0.6695, 0.5578], ["N", 0.3292, 0.001, 0.5584], ["N", 0.1659, 0.1645, 0.5597], ["N", 0.3362, 0.5018, 0.5581], ["N", 0.5005, 0.8343, 0.5591], ["N", 0.5014, 0.3344, 0.5585], ["N", 0.6688, 0.6746, 0.5611], ["N", 0.8382, 0.0014, 0.5593], ["N", 0.6654, 0.164, 0.5587], ["N", 0.8296, 0.4972, 0.5594], ["N", 0.9998, 0.8322, 0.5588], ["N", 0.0046, 0.3367, 0.5579], ["Ga", 0.1672, 0.6679, 0.5186], ["Ga", 0.3322, 0.0001, 0.519], ["Ga", 0.1663, 0.1655, 0.5196], ["Ga", 0.3338, 0.5003, 0.5188], ["Ga", 0.5007, 0.8337, 0.5193], ["Ga", 0.5001, 0.3332, 0.5191], ["Ga", 0.6671, 0.6685, 0.5202], ["Ga", 0.8342, 0.9991, 0.5194], ["Ga", 0.6658, 0.1664, 0.519], ["Ga", 0.8321, 0.4994, 0.5193], ["Ga", 0.0004, 0.8335, 0.5194], ["Ga", 0.0013, 0.3341, 0.5184], ["N", 0.0, 0.5, 0.506], ["N", 0.1667, 0.8333, 0.506], ["N", 0.0, 0.0, 0.506], ["N", 0.1667, 0.3333, 0.506], ["N", 0.3333, 0.6667, 0.506], ["N", 0.3333, 0.1667, 0.506], ["N", 0.5, 0.5, 0.506], ["N", 0.6667, 0.8333, 0.506], ["N", 0.5, 0.0, 0.506], ["N", 0.6667, 0.3333, 0.506], ["N", 0.8333, 0.6667, 0.506], ["N", 0.8333, 0.1667, 0.506], ["Ga", 0.0, 0.5, 0.4661], ["Ga", 0.1667, 0.8333, 0.4661], ["Ga", 0.0, 0.0, 0.4661], ["Ga", 0.1667, 0.3333, 0.4661], ["Ga", 0.3333, 0.6667, 0.4661], ["Ga", 0.3333, 0.1667, 0.4661], ["Ga", 0.5, 0.5, 0.4661], ["Ga", 0.6667, 0.8333, 0.4661], ["Ga", 0.5, 0.0, 0.4661], ["Ga", 0.6667, 0.3333, 0.4661], ["Ga", 0.8333, 0.6667, 0.4661], ["Ga", 0.8333, 0.1667, 0.4661], ["N", 0.1667, 0.6667, 0.4531], ["N", 0.3333, 1.0, 0.4531], ["N", 0.1667, 0.1667, 0.4531], ["N", 0.3333, 0.5, 0.4531], ["N", 0.5, 0.8333, 0.4531], ["N", 0.5, 0.3333, 0.4531], ["N", 0.6667, 0.6667, 0.4531], ["N", 0.8333, 1.0, 0.4531], ["N", 0.6667, 0.1667, 0.4531], ["N", 0.8333, 0.5, 0.4531], ["N", 0.0, 0.8333, 0.4531], ["N", 1.0, 0.3333, 0.4531], ["Ga", 0.1667, 0.6667, 0.4132], ["Ga", 0.3333, 1.0, 0.4132], ["Ga", 0.1667, 0.1667, 0.4132], ["Ga", 0.3333, 0.5, 0.4132], ["Ga", 0.5, 0.8333, 0.4132], ["Ga", 0.5, 0.3333, 0.4132], ["Ga", 0.6667, 0.6667, 0.4132], ["Ga", 0.8333, 1.0, 0.4132], ["Ga", 0.6667, 0.1667, 0.4132], ["Ga", 0.8333, 0.5, 0.4132], ["Ga", 0.0, 0.8333, 0.4132], ["Ga", 1.0, 0.3333, 0.4132], ["N", 0.0, 0.5, 0.4001], ["N", 0.1667, 0.8333, 0.4001], ["N", 0.0, 0.0, 0.4001], ["N", 0.1667, 0.3333, 0.4001], ["N", 0.3333, 0.6667, 0.4001], ["N", 0.3333, 0.1667, 0.4001], ["N", 0.5, 0.5, 0.4001], ["N", 0.6667, 0.8333, 0.4001], ["N", 0.5, 0.0, 0.4001], ["N", 0.6667, 0.3333, 0.4001], ["N", 0.8333, 0.6667, 0.4001], ["N", 0.8333, 0.1667, 0.4001], ["Ga", 0.0, 0.5, 0.3602], ["Ga", 0.1667, 0.8333, 0.3602], ["Ga", 0.0, 0.0, 0.3602], ["Ga", 0.1667, 0.3333, 0.3602], ["Ga", 0.3333, 0.6667, 0.3602], ["Ga", 0.3333, 0.1667, 0.3602], ["Ga", 0.5, 0.5, 0.3602], ["Ga", 0.6667, 0.8333, 0.3602], ["Ga", 0.5, 0.0, 0.3602], ["Ga", 0.6667, 0.3333, 0.3602], ["Ga", 0.8333, 0.6667, 0.3602], ["Ga", 0.8333, 0.1667, 0.3602], ["N", 0.1667, 0.6667, 0.3472], ["N", 0.3333, 1.0, 0.3472], ["N", 0.1667, 0.1667, 0.3472], ["N", 0.3333, 0.5, 0.3472], ["N", 0.5, 0.8333, 0.3472], ["N", 0.5, 0.3333, 0.3472], ["N", 0.6667, 0.6667, 0.3472], ["N", 0.8333, 1.0, 0.3472], ["N", 0.6667, 0.1667, 0.3472], ["N", 0.8333, 0.5, 0.3472], ["N", 0.0, 0.8333, 0.3472], ["N", 1.0, 0.3333, 0.3472], ["H", 0.3333, 1.0, 0.3264], ["H", 0.1667, 0.1667, 0.3264], ["H", 0.3333, 0.5, 0.3264], ["H", 0.5, 0.8333, 0.3264], ["H", 0.6667, 0.6667, 0.3264], ["H", 0.6667, 0.1667, 0.3264], ["H", 0.8333, 0.5, 0.3264], ["H", 0.0, 0.8333, 0.3264], ["H", 1.0, 0.3333, 0.3264], ["Ga", 0.9998, 0.5006, 0.0038], ["Ga", 0.1721, 0.8356, 0.0008], ["Ga", 0.9956, 0.9967, 0.9962], ["Ga", 0.1641, 0.3295, 0.0017], ["Ga", 0.3306, 0.6644, 0.9987], ["Ga", 0.3322, 0.166, 1.0], ["Ga", 0.4982, 0.4996, 0.0011], ["Ga", 0.6661, 0.8343, 0.0006], ["Ga", 0.501, 0.999, 0.9987], ["Ga", 0.6676, 0.337, 0.9998], ["Ga", 0.834, 0.6674, 0.0003], ["Ga", 0.8342, 0.1659, 0.0019], ["N", 0.1695, 0.6688, 0.014], ["N", 0.3384, 0.003, 0.0131], ["N", 0.1626, 0.1607, 0.0126], ["N", 0.3311, 0.4994, 0.0128], ["N", 0.4965, 0.8306, 0.0125], ["N", 0.4989, 0.3329, 0.0132], ["N", 0.6663, 0.6674, 0.0131], ["N", 0.8347, 0.9983, 0.0136], ["N", 0.6656, 0.1679, 0.0122], ["N", 0.8326, 0.5019, 0.0139], ["N", 0.0033, 0.8356, 0.0117], ["N", 0.9989, 0.3323, 0.0145], ["Ga", 0.1682, 0.6678, 0.0533], ["Ga", 0.3348, 0.0009, 0.0527], ["Ga", 0.1654, 0.1646, 0.0524], ["Ga", 0.333, 0.5005, 0.0528], ["Ga", 0.4991, 0.8329, 0.0525], ["Ga", 0.4997, 0.3329, 0.0528], ["Ga", 0.6668, 0.6671, 0.0529], ["Ga", 0.8344, 0.9995, 0.0529], ["Ga", 0.6658, 0.1667, 0.0525], ["Ga", 0.8325, 0.5003, 0.0534], ["Ga", 0.0007, 0.8346, 0.0522], ["Ga", 0.9998, 0.3327, 0.0538], ["N", 0.0, 0.5, 0.066], ["N", 0.1667, 0.8333, 0.066], ["N", 0.0, 0.0, 0.066], ["N", 0.1667, 0.3333, 0.066], ["N", 0.3333, 0.6667, 0.066], ["N", 0.3333, 0.1667, 0.066], ["N", 0.5, 0.5, 0.066], ["N", 0.6667, 0.8333, 0.066], ["N", 0.5, 0.0, 0.066], ["N", 0.6667, 0.3333, 0.066], ["N", 0.8333, 0.6667, 0.066], ["N", 0.8333, 0.1667, 0.066], ["Ga", 0.0, 0.5, 0.1059], ["Ga", 0.1667, 0.8333, 0.1059], ["Ga", 0.0, 0.0, 0.1059], ["Ga", 0.1667, 0.3333, 0.1059], ["Ga", 0.3333, 0.6667, 0.1059], ["Ga", 0.3333, 0.1667, 0.1059], ["Ga", 0.5, 0.5, 0.1059], ["Ga", 0.6667, 0.8333, 0.1059], ["Ga", 0.5, 0.0, 0.1059], ["Ga", 0.6667, 0.3333, 0.1059], ["Ga", 0.8333, 0.6667, 0.1059], ["Ga", 0.8333, 0.1667, 0.1059], ["N", 0.1667, 0.6667, 0.1189], ["N", 0.3333, 1.0, 0.1189], ["N", 0.1667, 0.1667, 0.1189], ["N", 0.3333, 0.5, 0.1189], ["N", 0.5, 0.8333, 0.1189], ["N", 0.5, 0.3333, 0.1189], ["N", 0.6667, 0.6667, 0.1189], ["N", 0.8333, 1.0, 0.1189], ["N", 0.6667, 0.1667, 0.1189], ["N", 0.8333, 0.5, 0.1189], ["N", 0.0, 0.8333, 0.1189], ["N", 1.0, 0.3333, 0.1189], ["Ga", 0.1667, 0.6667, 0.1588], ["Ga", 0.3333, 1.0, 0.1588], ["Ga", 0.1667, 0.1667, 0.1588], ["Ga", 0.3333, 0.5, 0.1588], ["Ga", 0.5, 0.8333, 0.1588], ["Ga", 0.5, 0.3333, 0.1588], ["Ga", 0.6667, 0.6667, 0.1588], ["Ga", 0.8333, 1.0, 0.1588], ["Ga", 0.6667, 0.1667, 0.1588], ["Ga", 0.8333, 0.5, 0.1588], ["Ga", 0.0, 0.8333, 0.1588], ["Ga", 1.0, 0.3333, 0.1588], ["N", 0.0, 0.5, 0.1719], ["N", 0.1667, 0.8333, 0.1719], ["N", 0.0, 0.0, 0.1719], ["N", 0.1667, 0.3333, 0.1719], ["N", 0.3333, 0.6667, 0.1719], ["N", 0.3333, 0.1667, 0.1719], ["N", 0.5, 0.5, 0.1719], ["N", 0.6667, 0.8333, 0.1719], ["N", 0.5, 0.0, 0.1719], ["N", 0.6667, 0.3333, 0.1719], ["N", 0.8333, 0.6667, 0.1719], ["N", 0.8333, 0.1667, 0.1719], ["Ga", 0.0, 0.5, 0.2118], ["Ga", 0.1667, 0.8333, 0.2118], ["Ga", 0.0, 0.0, 0.2118], ["Ga", 0.1667, 0.3333, 0.2118], ["Ga", 0.3333, 0.6667, 0.2118], ["Ga", 0.3333, 0.1667, 0.2118], ["Ga", 0.5, 0.5, 0.2118], ["Ga", 0.6667, 0.8333, 0.2118], ["Ga", 0.5, 0.0, 0.2118], ["Ga", 0.6667, 0.3333, 0.2118], ["Ga", 0.8333, 0.6667, 0.2118], ["Ga", 0.8333, 0.1667, 0.2118], ["N", 0.1667, 0.6667, 0.2248], ["N", 0.3333, 1.0, 0.2248], ["N", 0.1667, 0.1667, 0.2248], ["N", 0.3333, 0.5, 0.2248], ["N", 0.5, 0.8333, 0.2248], ["N", 0.5, 0.3333, 0.2248], ["N", 0.6667, 0.6667, 0.2248], ["N", 0.8333, 1.0, 0.2248], ["N", 0.6667, 0.1667, 0.2248], ["N", 0.8333, 0.5, 0.2248], ["N", 0.0, 0.8333, 0.2248], ["N", 1.0, 0.3333, 0.2248], ["H", 0.3333, 1.0, 0.2456], ["H", 0.1667, 0.1667, 0.2456], ["H", 0.3333, 0.5, 0.2456], ["H", 0.5, 0.8333, 0.2456], ["H", 0.6667, 0.6667, 0.2456], ["H", 0.6667, 0.1667, 0.2456], ["H", 0.8333, 0.5, 0.2456], ["H", 0.0, 0.8333, 0.2456], ["H", 1.0, 0.3333, 0.2456], ["O", 0.466, 0.3014, 0.9196], ["O", 0.6502, 0.5389, 0.7715], ["O", 0.4488, 0.9996, 0.607], ["Si", 0.7519, 0.8273, 0.6786], ["Nb", 0.5989, 0.4535, 0.9402], ["Si", 0.1055, 0.139, 0.8215], ["O", 0.6919, 0.6067, 0.9174], ["O", 0.0677, 0.3722, 0.9202], ["Nb", 0.325, 0.1705, 0.6885], ["O", 0.2516, 0.0031, 0.71], ["O", 0.1407, 0.3132, 0.9646], ["O", 0.694, 0.179, 0.9231], ["Nb", 0.6384, 0.3726, 0.6899], ["Nb", 0.0256, 0.8588, 0.7802], ["N", 0.9537, 0.2942, 0.8704], ["O", 0.8325, 0.852, 0.7074], ["O", 0.6322, 0.2875, 0.6092], ["Nb", 0.6934, 0.558, 0.8108], ["O", 0.9903, 0.9359, 0.7509], ["O", 0.6803, 0.9763, 0.8686], ["O", 0.3701, 0.5157, 0.8344], ["O", 0.8816, 0.1226, 0.9156], ["O", 0.6481, 0.6603, 0.8367], ["N", 0.8042, 0.3855, 0.6766], ["Nb", 0.8573, 0.3081, 0.9061], ["O", 0.0269, 0.5388, 0.7135], ["O", 0.4999, 0.5002, 0.9635], ["Nb", 0.0432, 0.1685, 0.939], ["Nb", 0.7565, 0.0595, 0.6372], ["Nb", 0.0748, 0.3997, 0.785], ["O", 0.4845, 0.4797, 0.6085], ["O", 0.8655, 0.2006, 0.6065], ["O", 0.2723, 0.7824, 0.7153], ["O", 0.013, 0.5095, 0.9669], ["N", 0.9747, 0.9918, 0.9562], ["O", 0.4747, 0.4391, 0.8668], ["Nb", 0.0308, 0.9391, 0.7096], ["Nb", 0.2013, 0.6925, 0.6322], ["Nb", 0.0289, 0.3533, 0.625], ["N", 0.3212, 0.7909, 0.6599], ["O", 0.0581, 0.9444, 0.6715], ["O", 0.8303, 0.6828, 0.9631], ["Nb", 0.7029, 0.0112, 0.9403], ["O", 0.1628, 0.5791, 0.764], ["Nb", 0.8514, 0.7874, 0.9316], ["O", 0.3151, 0.6677, 0.6076], ["O", 0.5008, 0.2066, 0.7055], ["O", 0.5053, 0.3946, 0.8152], ["O", 0.2402, 0.2306, 0.661], ["O", 0.3354, 0.0375, 0.6616], ["N", 0.1799, 0.3354, 0.6106], ["O", 0.5117, 0.7036, 0.8774], ["O", 0.6793, 0.9191, 0.6099], ["Si", 0.6071, 0.8541, 0.8914], ["O", 0.5049, 0.3083, 0.6585], ["O", 0.7286, 0.8658, 0.9123], ["O", 0.9337, 0.2436, 0.6553], ["Nb", 0.2207, 0.8522, 0.682], ["O", 0.6733, 0.8644, 0.9636], ["O", 0.2516, 0.2217, 0.8386], ["O", 0.7694, 0.3546, 0.8791], ["O", 0.1479, 0.8118, 0.61], ["O", 0.8321, 0.151, 0.9646], ["O", 0.7961, 0.2235, 0.8279], ["O", 0.1491, 0.1463, 0.7124], ["Nb", 0.9777, 0.4128, 0.6854], ["O", 0.3294, 0.1629, 0.9631], ["Si", 0.3882, 0.3733, 0.8376], ["Nb", 0.4649, 0.5571, 0.6918], ["O", 0.3312, 0.0237, 0.9193], ["O", 0.7977, 0.9795, 0.6667], ["O", 0.062, 0.7266, 0.6567], ["O", 0.3775, 0.3577, 0.707], ["O", 0.9154, 0.3169, 0.77], ["Si", 0.506, 0.5933, 0.8555], ["Si", 0.0286, 0.6574, 0.9009], ["O", 0.7855, 0.4773, 0.8266], ["O", 0.3028, 0.5334, 0.71], ["O", 0.1089, 0.0168, 0.8036], ["O", 0.9947, 0.9596, 0.6115], ["O", 0.1913, 0.1683, 0.9188], ["Nb", 0.5049, 0.143, 0.6319], ["O", 0.2257, 0.8527, 0.9644], ["N", 0.9754, 0.7731, 0.9098], ["O", 0.0873, 0.2528, 0.8047], ["O", 0.9393, 0.5077, 0.9183], ["O", 0.518, 0.8911, 0.9133], ["O", 0.8574, 0.6703, 0.6096], ["O", 0.0183, 0.295, 0.7084], ["O", 0.1738, 0.8349, 0.7691], ["Nb", 0.3394, 0.8757, 0.9356], ["O", 0.9325, 0.6587, 0.7534], ["O", 0.866, 0.7327, 0.8007], ["O", 0.0439, 0.7758, 0.7101], ["O", 0.7994, 0.7526, 0.6558], ["O", 0.9679, 0.0629, 0.841], ["Nb", 0.9112, 0.4297, 0.8474], ["O", 0.1108, 0.5027, 0.6546], ["Si", 0.3266, 0.1628, 0.9306], ["Nb", 0.9643, 0.8089, 0.6339], ["Nb", 0.8432, 0.1281, 0.8512], ["O", 0.3079, 0.6485, 0.9603], ["O", 0.0158, 0.5003, 0.6075], ["Nb", 0.3411, 0.3406, 0.6297], ["O", 0.6783, 0.3785, 0.9631], ["O", 0.5133, 0.9823, 0.9605], ["O", 0.7288, 0.3937, 0.7302], ["O", 0.5868, 0.7494, 0.6854], ["O", 0.1949, 0.3544, 0.7578], ["O", 0.0106, 0.6017, 0.8691], ["O", 0.3434, 0.1886, 0.6105], ["Nb", 0.1287, 0.6906, 0.7405], ["Nb", 0.1369, 0.5394, 0.9401], ["N", 0.1923, 0.7056, 0.9154], ["Nb", 0.1938, 0.337, 0.7217], ["Nb", 0.7469, 0.5564, 0.7391], ["O", 0.4083, 0.5013, 0.6577], ["N", 0.6273, 0.0998, 0.6507], ["O", 0.0422, 0.4745, 0.8195], ["N", 0.6475, 0.5481, 0.7041]]}, "definitions": "The barrier for holes is the channel's valence edge less the insulator's, and that for electrons is the insulator's conduction edge less the channel's. By our own rule, the glass's valence edge passes over one filled level for every 20 anions, which in oxides usually puts it 0.2 to 0.7 eV under the highest, and with nitrogen can put it further. Its conduction edge passes over up to as many empty levels that are spread over fewer than ten atoms.", "run_times": ["r²SCAN and HSE06 on the channel's crystal (4 atoms): 11 s on 16 vCPUs (Intel Xeon).", "melt, quench and vibrations of the glass with PET-MAD, 6 runs (102 atoms): 1,861 to 2,656 s each on 4 vCPUs (AMD EPYC).", "r²SCAN relaxation of the glass in the DFT code, 5 runs (102 atoms): 194 to 635 s each on 16 vCPUs (AMD EPYC).", "levels of the glass in the DFT code, once with HSE06 and twice with dielectric-dependent PBE0, 5 runs (102 atoms): 323 to 523 s each on 16 vCPUs (AMD EPYC).", "r²SCAN relaxation of the glass in the DFT code, with no result: 286 s on 16 vCPUs (AMD EPYC).", "melt and quench of the insulator on the channel with PET-MAD, 10 runs (288 atoms): 863 to 3,225 s each on 16 vCPUs (AMD EPYC, Intel Xeon).", "r²SCAN relaxation of the stack in the DFT code, 10 runs (378 atoms): 411 to 920 s each on 16 vCPUs (AMD EPYC, Intel Xeon)."]}